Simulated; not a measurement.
{"formula": "YSc3O6", "space_group": "Ia-3", "property": "barrier to an ion's migration", "of": {"ion": "O", "charge": -2, "mechanism": "vacancy", "path": "the easiest"}, "method": {"name": "r²SCAN in a supercell, on paths from nudged elastic bands in the learned potential PET-MAD", "program": "The DFT code, with UPET 0.3.1 and ASE 3.30 for the paths", "known_error": "For doubly charged ions in crystals without moments we have compared only four barriers with measurements, which plain r²SCAN missed by 0.1 to 0.3 eV, three of them too low."}, "notes": ["The barrier is the least energy, above the lowest form of one isolated vacancy, at which the hops that were found join into an endless path. The energy to make the vacancy, its binding to other defects, and zero-point motion are left out.", "The supercell has 80 atoms and repeats every 10.0 Å, with the crystal's lattice held. The vacancy is made by removing O²⁻, against a uniform background charge, so no polaron goes with it.", "The potential's own values and the size corrections come from structures that the learned potential PET-MAD relaxed and DFT didn't. The potential was trained on r²SCAN, and has no notion of charge.", "Each energy has its own size correction, for the strain between the defect and its periodic copies, which the potential finds in a cell of 320 atoms. By a sum over point charges, the charge's interaction with its copies makes the barrier too high by about 0.5 eV divided by the static permittivity, which wasn't calculated.", "Fixed settings of the search for hops, unless a run says otherwise: BFGS relaxes the defect's forms to 0.015 eV/Å or for 150 steps, whichever comes first. A band starts with 5 to 9 images between its ends, and has springs of 1 eV/Å² and the improved tangent. FIRE moves it to 0.3 eV/Å or for 25 steps, and then, with its top image climbing and looser limits for the others, to 0.04 eV/Å or for 80 steps. A band that passes a resting place is split there. A top image that hasn't settled is then moved on its own, by BFGS. A hop is given up if its ends relax to other places, if over 0.12 eV/Å is left on its top image, or if an atom jumps over 2.2 Å between images. In a larger cell BFGS relaxes each form and saddle to 0.01 eV/Å or for 110 steps, with a saddle kept from moving along its band. Any band still running 120 minutes into the search is stopped, and so is any relaxation at 180 minutes.", "Fixed settings of DFT's correction of a hop: it takes up to 10 quasi-Newton steps, which start from the potential's force constants and move no atom over 0.2 Å. They end once the next is predicted to change the energy by under 0.02 eV, or 0.06 after the last that is allowed, and that change is added. A saddle whose first forces reach 0.15 eV/Å (rms) is also tested by a step off it, if any step is left.", "The remaining notes are on the crystal's structure and ground state.", "The gap in r²SCAN is typically 20 to 30% too narrow, by our tests."], "caution": "Some of these results are doubtful; see the notes after them.", "structure": {"cell": {"a": 10.032}, "sites": [["Y", "8a", 0, 0, 0], ["Sc", "24d", 0.2804, 0, 0.25], ["O", "48e", 0.1022, 0.1484, 0.6318]], "relaxed_in": "r²SCAN", "starting_structure": "an ordered model of a disordered alloy, made by putting other elements into a structure from the Materials Project or the Crystallography Open Database and relaxing it with the learned potential PET-OMat"}, "values": {"barrier_eV": 0.69, "path_crosses_the_crystal": "in all three directions", "hops_calculated_in_DFT": [{"between": "two O sites", "length_Å": 2.71, "saddle_above_the_lowest_form_eV": 0.69}], "neighbours_of_the_moving_ion": {"at_the_limiting_saddle": "2 Sc at 1.94 to 1.98 Å and 2 Y at 2.74 to 2.94 Å", "nearest_other_atom_there": "O at 2.67 Å", "nearest_Sc_there_had_they_not_moved": "1.62 to 1.75 Å", "nearest_Sc_when_it_is_on_its_lattice_site": "3 at 2.08 to 2.24 Å"}, "size_correction_in_the_barrier_eV": -0.01, "by_the_learned_potential_alone": {"barrier_eV": 0.78, "energies_along_the_limiting_hop_without_size_correction_eV": [0.01, 0.24, 0.6, 0.79, 0.61, 0.23, 0.01], "limiting_hop_bows_by_Å": 0.3}}, "ground_state": {"method": "r²SCAN", "program": "dft", "energy_above_hull_meV_per_atom": 33, "magnetic_order": "none"}, "notes_on_the_results": {"notes": ["The path also needs 1 other kind of hop, with a lower saddle, which this calculation left to the potential.", "On the potential's vacancy and saddle, r²SCAN found forces of 0.07 eV/Å (rms). Relaxing them in r²SCAN moved atoms by up to 0.15 Å. That took 1 step for the vacancy and 1 step for the saddle.", "In the supercell the potential has 0.79 eV for the saddle that limits its own easiest path, and on the same structures, with no atom moved, a second potential, PET-OMat, has 0.84 eV.", "The search follows a limited number of forms and hops, and can miss a lower path. Of 8 candidate hops, 6 were followed to a saddle."]}, "run_times": {"this_property": ["The learned potential PET-MAD, relaxations and nudged elastic bands for a vacancy's hops (79 atoms, at least 6 paths, minima and saddles relaxed again with 319 atoms): 7.3 min on 16 vCPUs (AMD EPYC).", "The learned potential PET-MAD, finite-difference Hessian to precondition DFT's steps, 2 runs (79 atoms): 71 to 73 s each on 4 vCPUs (AMD EPYC).", "r²SCAN single point, 4 runs (79 atoms, 1 k-point, charged cell): 20 to 21 s each on 4 vCPUs (AMD EPYC), summing to 82 s.", "Together these used 2.2 vCPU-hours."]}}